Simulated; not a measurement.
{"formula": "AlSiP", "space_group": "P3m1", "property": "point defect", "of": {"defect": "N on P's site", "site": ["P", "1b", "1/3", "2/3", 0.0863]}, "method": {"name": "HSE06 supercell at one k-point, with the atoms held where r²SCAN left them after a search in PBEsol, and corrected for its size", "program": "VASP 6.6.1, with our DFT code for the band gap and the permittivities, and pydefect 0.10.1 for the correction", "known_error": "This sort of defect wasn't checked systematically, but donors' levels deeper than 0.1 eV were 0.3 eV from measured ones on average, and anion vacancies' 0.5 eV."}, "notes": ["VASP then ran HSE06 on one of the defect's structures and on the perfect cell, with the atoms held. Those are the states that were stable in r²SCAN or might become so, and the hybrid hasn't tested any other charge. The valence-band top is the perfect cell's highest level, moved by r²SCAN's step from its k-point to the true top, and the gap of 1.7 eV is HSE06's by our DFT code.", "An electron that might trap itself beside it wasn't sought. Only the nearest neighbours are listed, so longer bonds may be left out.", "The remaining notes are on the crystal's structure and ground state.", "The gap in r²SCAN is typically 20 to 30% too narrow, by our tests."], "values": {"host_band_gap_eV": 1.65, "stable_charges": [0], "transition_levels": []}, "structure": {"cell": {"a": 3.865, "c": 9.527}, "sites": [["Al", "1a", 0, 0, 0], ["Al", "1b", "1/3", "2/3", 0.3331], ["Si", "1a", 0, 0, 0.7401], ["Si", "1c", "2/3", "1/3", 0.6586], ["P", "1b", "1/3", "2/3", 0.0863], ["P", "1c", "2/3", "1/3", 0.4181]], "relaxed_in": "r²SCAN", "starting_structure": "a calculated one from the Alexandria database"}, "ground_state": {"method": "r²SCAN", "program": "our DFT code", "energy_above_hull_meV_per_atom": 58, "magnetic_order": "none"}, "notes_on_the_results": {"notes": ["Charges from +2 to −2 were calculated, in a supercell of 54 atoms whose images lie 11.6 Å apart. There, at one mean-value k-point, away from Γ, VASP relaxed 18 defect structures with PBEsol, and then, with r²SCAN, the best at each charge that the defect held. A relaxation stops, often at its first step in the second functional, once it is predicted to gain under 4 meV more in the first or 8 meV in the second, and that gain is counted. One that runs out of steps may have up to 50 meV left. The size correction (after Kumagai and Oba) uses a static permittivity of 10.3 to 10.5 by axis. Of two sites it is on the one that is lowest at a charge of 0, by 0.07 eV in PBEsol. Its other charges were started only there, and on another site its levels may differ.", "The defect is neutral at every Fermi level, with no level found in the gap. No positive state was found to be stable in the gap. No negative state was found to be stable in the gap.", "Counting from the valence-band top, the study from r²SCAN's energies, in the same gap, has no level in the gap.", "At a charge of 0, it has 4 Al at 1.97 to 2.03 Å, where P had 4 Al at 2.35 to 2.38 Å."]}, "run_times": {"this_property": ["Our DFT code, r²SCAN single point (6 atoms, 72 k-points): 5 s on 4 vCPUs (AMD EPYC).", "Our DFT code, HSE06 single point with band energies (6 atoms, 144 k-points, bands at 1 k-point): 23 s on 16 vCPUs (AMD EPYC).", "Our DFT code, r²SCAN single point with band energies (6 atoms, 144 k-points, bands at 4 k-points): 4 s on 4 vCPUs (AMD EPYC).", "Our DFT code, r²SCAN DFPT Γ-point phonons, permittivity and Born charges with their ground state (6 atoms, 144 k-points, 576-point k-mesh for the density and further k-points of its own for the field's response): 17 s on 16 vCPUs (AMD EPYC).", "pydefect, finite-size charge corrections, 15 runs: 2 to 3 s each on 4 vCPUs (AMD EPYC), summing to 33 s.", "Its runs, timed or not, include those on the perfect crystal, and the semilocal search for the defect's structures."]}}